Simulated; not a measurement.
{"formula": "CsPbCl3", "space_group": "Pm-3m", "property": "relaxed structure and ground state", "method": {"name": "PBE", "program": "dft", "in_general": "The crystal is relaxed with density functional theory in a plane-wave PAW code, using PBE, a GGA functional, with spin. DFT starts from a learned potential's guess (PET-MAD or PET-OMat) where that lies near the starting structure, and from the starting structure too where the guess goes far. A few collinear magnetic orders are tried wherever a moment survives, and the relaxation keeps the starting symmetry unless such an order lowers it. All this is at 0 K, for perfectly ordered crystals, without zero-point energy, spin–orbit coupling, a Hubbard U or long-range dispersion forces.", "caveats": ["Spin–orbit coupling, which is left out, may narrow this gap. In our tests on 186 insulators with lead, pooled over methods from PBE and r²SCAN to hybrids and G₀W₀, it took 0.3 eV off the gap in the median, and up to 1.4."]}, "structure": {"cell": {"a": 5.735}, "sites": [["Cs", "1a", 0, 0, 0], ["Pb", "1b", 0.5, 0.5, 0.5], ["Cl", "3c", 0, 0.5, 0.5]], "relaxed_in": "PBE", "starting_structure": "a calculated one from the Materials Project", "before_relaxation": {"space_group": "Pm-3m", "cell": {"a": 5.68}, "sites": [["Cs", "1a", 0, 0, 0], ["Pb", "1b", 0.5, 0.5, 0.5], ["Cl", "3c", 0, 0.5, 0.5]]}}, "values": {"volume_Å3_per_atom": 37.73, "density_g_per_cm3": 3.93, "formation_energy_eV_per_atom": -1.566, "band_gap_eV": 2.21, "least_direct_gap_eV": 2.21, "magnetic_order": "none"}, "notes_on_the_results": {"notes": ["Relaxed CsPbCl₃: space group Pm-3m, 5 atoms in the primitive cell, 37.73 Å³ per atom, 3.93 g/cm³", "Neighbours: Cs has 12 Cl at 4.06 Å [CsCl₁₂ cuboctahedron]. Pb has 6 Cl at 2.87 Å [PbCl₆ octahedron]. Cl has 2 Pb at 2.87 Å (180° apart) and 4 Cs at 4.06 Å.", "Formation energy: −1.566 eV per atom, from bcc Cs (space group Im-3m), fcc Pb (space group Fm-3m) and Cl₂ molecules.", "Magnetism: no moments survive from a start with parallel spins.", "Band gap (PBE): 2.21 eV, direct, at R. Spin–orbit coupling, which is left out, may narrow this gap. In our tests on 186 insulators with lead, pooled over methods from PBE and r²SCAN to hybrids and G₀W₀, it took 0.3 eV off the gap in the median, and up to 1.4."]}, "run_times": {"this_calculation": ["PBE single point (5 atoms, 54 k-points, spin-polarised): 2 s on 4 vCPUs (AMD EPYC).", "PBE relaxation, 2 runs (5 atoms): 6 s (256 k-points, 4 steps) and 14 s (54 k-points, 5 steps) on 4 vCPUs.", "PBE single point with band energies, 2 runs (5 atoms, 54 k-points): 2 s (bands at 36 k-points) and 3 s (bands at 14 k-points) on 4 vCPUs.", "Together these used 1.8 vCPU-minutes."]}}